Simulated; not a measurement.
{"formula": "LiGaRh4O8", "space_group": "F-43m", "property": "phonon spectrum", "method": {"name": "harmonic phonons by finite displacements in r²SCAN", "program": "The DFT code for the forces and phonopy 4.13 for the interpolation, with our own scripts for the force constants and sums", "known_error": "In our tests of r²SCAN on insulators without moments, the highest optical frequency at Γ, without any longitudinal shift, was typically 1.3% from the measured one (91 crystals) and the entropy at 298 K 1.2% (62), with nine in ten within about 6 and 4%, but one soft polar mode was 30% too low."}, "notes": ["The force constants are from frozen waves at 3 distinct wavevectors, on a superlattice that is at least 11 Å across.", "The LO–TO splitting is from Born charges and ε∞ found by perturbation theory with r²SCAN.", "The optical frequencies at Γ are without the shift of the longitudinal modes.", "The sums over the modes are given whether or not the crystal survives to each temperature, and leave out anharmonicity and thermal expansion.", "An instability between the calculated wavevectors could be missed, as could a weak one to a uniform strain.", "The Debye temperature is that of a Debye spectrum with the same mean frequency, and can lie far from the usual one, which rests on the sound waves.", "The dispersion's lines are in the reciprocal axes of the conventional cell, and run from Γ up to the wave that doubles the primitive cell. A point with * is interpolated, which is least sure for the lowest branches, and can make a real mode imaginary. At ζ = 0 the longitudinal modes have their shift for that direction.", "The remaining notes are on the crystal's structure and ground state.", "In our tests on compounds of Rh, Ir, Pd, Pt or Au with oxygen or a halogen, the gap in r²SCAN was typically 30 to 50% narrower than HSE06's, which may itself be too wide."], "structure": {"cell": {"a": 8.472}, "sites": [["Li", "4a", 0, 0, 0], ["Ga", "4c", 0.25, 0.25, 0.25], ["Rh", "16e", 0.6269, 0.6269, 0.6269], ["O", "16e", 0.3792, 0.3792, 0.3792], ["O", "16e", 0.8637, 0.8637, 0.8637]], "relaxed_in": "r²SCAN", "starting_structure": "a calculated one from the Materials Cloud three-dimensional crystals database, as copied in the data set Massive Atomic Diversity"}, "values": {"has_imaginary_modes": false, "highest_frequency_cm-1": 637, "optical_frequencies_at_gamma_cm-1": [177, 177, 177, 207, 207, 207, 284, 284, 284, 284, 284, 377, 377, 377, 387, 432, 432, 432, 442, 442, 496, 496, 496, 503, 503, 509, 509, 509, 529, 529, 529, 562, 562, 562, 573, 573, 573, 578, 622], "highest_longitudinal_frequency_at_gamma_cm-1": 637, "frequencies_at_zone_boundary_cm-1": {"L": [96, 96, 139, 139, 161, 173, 205, 222, 222, 235, 235, 243, 288, 288, 343, 374, 374, 381, 425, 428, 428, 455, 455, 479, 479, 510, 510, 522, 522, 522, 526, 541, 541, 552, 559, 559, 567, 579, 579, 585, 622, 627], "X": [117, 117, 140, 140, 164, 212, 212, 217, 223, 228, 235, 235, 241, 310, 320, 375, 375, 376, 414, 439, 443, 451, 451, 491, 491, 497, 505, 505, 509, 525, 531, 534, 534, 538, 564, 564, 574, 584, 584, 584, 611, 618]}, "dispersion_cm-1": {"(ζ, 0, 0)": {"ζ = 0": [0, 0, 0, 177, 177, 177, 207, 207, 209, 284, 284, 284, 284, 284, 377, 377, 382, 387, 432, 432, 432, 442, 442, 496, 496, 503, 503, 509, 509, 509, 512, 529, 529, 554, 562, 562, 563, 573, 573, 578, 622, 637], "ζ = 1/2*": [62, 62, 116, 165, 165, 191, 193, 212, 212, 260, 260, 266, 268, 298, 356, 373, 373, 382, 425, 440, 440, 440, 441, 494, 494, 495, 506, 515, 515, 519, 525, 532, 532, 553, 561, 561, 565, 577, 579, 579, 619, 632], "ζ = 1": [117, 117, 140, 140, 164, 212, 212, 217, 223, 228, 235, 235, 241, 310, 320, 375, 375, 376, 414, 439, 443, 451, 451, 491, 491, 497, 505, 505, 509, 525, 531, 534, 534, 538, 564, 564, 574, 584, 584, 584, 611, 618]}, "(ζ, ζ, 0)": {"ζ = 0": [0, 0, 0, 177, 177, 177, 207, 207, 209, 284, 284, 284, 284, 284, 377, 377, 382, 387, 432, 432, 432, 442, 442, 496, 496, 503, 503, 509, 509, 509, 512, 529, 529, 554, 562, 562, 563, 573, 573, 578, 622, 637], "ζ = 1/2*": [87, 92, 143, 148, 175, 178, 192, 201, 222, 233, 246, 274, 278, 287, 338, 370, 373, 381, 422, 433, 435, 452, 454, 480, 488, 504, 509, 512, 518, 523, 532, 534, 539, 550, 560, 562, 570, 577, 580, 583, 618, 626], "ζ = 1": [117, 117, 140, 140, 164, 212, 212, 217, 223, 228, 235, 235, 241, 310, 320, 375, 375, 376, 414, 439, 443, 451, 451, 491, 491, 497, 505, 505, 509, 525, 531, 534, 534, 538, 564, 564, 574, 584, 584, 584, 611, 618]}, "(ζ, ζ, ζ)": {"ζ = 0": [0, 0, 0, 177, 177, 177, 207, 207, 209, 284, 284, 284, 284, 284, 377, 377, 382, 387, 432, 432, 432, 442, 442, 496, 496, 503, 503, 509, 509, 509, 512, 529, 529, 554, 562, 562, 563, 573, 573, 578, 622, 637], "ζ = 1/4*": [51, 51, 104, 170, 170, 170, 208, 208, 211, 259, 259, 271, 290, 290, 358, 374, 374, 386, 428, 431, 431, 447, 447, 484, 484, 509, 509, 515, 518, 518, 519, 535, 535, 559, 561, 561, 563, 575, 575, 578, 622, 632], "ζ = 1/2": [96, 96, 139, 139, 161, 173, 205, 222, 222, 235, 235, 243, 288, 288, 343, 374, 374, 381, 425, 428, 428, 455, 455, 479, 479, 510, 510, 522, 522, 522, 526, 541, 541, 552, 559, 559, 567, 579, 579, 585, 622, 627]}}, "density_of_states": {"bin_width_cm-1": 40, "percent_of_modes": [0, 1, 3, 5, 6, 8, 6, 3, 2, 7, 6, 6, 14, 13, 13, 5]}, "mean_frequency_cm-1": 399, "mean_frequency_by_element_cm-1": {"Li": 378, "Ga": 233, "Rh": 260, "O": 492}, "debye_temperature_of_the_mean_frequency_K": 766, "widest_gap_cm-1": 26, "branch_groups": [{"branches": 14, "range_cm-1": [0, 310], "kinetic_energy_percent": {"Rh": 65, "Ga": 19, "O": 15}}, {"branches": 4, "range_cm-1": [316, 388], "kinetic_energy_percent": {"Li": 65, "Rh": 26}}, {"branches": 5, "range_cm-1": [414, 455], "kinetic_energy_percent": {"O": 88}}, {"branches": 17, "range_cm-1": [479, 586], "kinetic_energy_percent": {"O": 91}}, {"branches": 2, "range_cm-1": [611, 637], "kinetic_energy_percent": {"O": 91}}], "zero_point_energy_meV_per_atom": 74.3, "vibrational_free_energy_meV_per_atom": {"50 K": 74, "100 K": 73, "200 K": 67, "298 K": 55, "600 K": -18, "1000 K": -169}, "vibrational_entropy_J_per_K_mol_atoms": {"50 K": 0.6, "100 K": 2.8, "200 K": 9.1, "298 K": 15.4, "600 K": 30.0, "1000 K": 42.1}, "isochoric_heat_capacity_J_per_K_mol_atoms": {"50 K": 1.5, "100 K": 5.4, "200 K": 13.3, "298 K": 18.1, "600 K": 22.9, "1000 K": 24.2}, "isochoric_specific_heat_at_298_K_J_per_g_K": 0.412, "mean_on_site_force_constant_N_per_m": {"Li": 60, "Ga": 271, "Rh": 514, "O": 240}, "rms_displacement_along_one_axis_at_298_K_Å": {"Li": 0.103, "Ga": 0.063, "Rh": 0.054, "O": 0.069}, "rms_displacement_along_one_axis_at_0_K_Å": {"Li": 0.082, "Ga": 0.035, "Rh": 0.029, "O": 0.05}}, "ground_state": {"method": "r²SCAN", "program": "dft", "energy_above_hull_meV_per_atom": 11, "magnetic_order": "none"}, "notes_on_the_results": {"notes": ["The zone's boundary is listed only where a wave doubles the cell. The softest mode there has 71% of its kinetic energy on Rh and 21% on O, and moves the atoms mostly across the wavevector."]}, "run_times": {"this_property": ["r²SCAN single point (14 atoms, 6×6×6 k-mesh): 12 s on 4 vCPUs (AMD EPYC).", "r²SCAN single point, 24 runs: from 10 s (14 atoms, 6×6×6 k-mesh) to 32 s (28 atoms, 108 k-points) on 16 vCPUs (AMD EPYC), summing to 8.7 min.", "r²SCAN DFPT permittivity and Born charges with their ground state (14 atoms, 6×6×6 k-mesh, further k-points of its own for the field's response): 20 s on 16 vCPUs (AMD EPYC).", "phonopy, phonon spectrum and thermal properties from given force constants (14 atoms): 3 s on 4 vCPUs (AMD EPYC).", "phonopy, phonon density of states from given force constants (14 atoms): 2 s on 4 vCPUs (AMD EPYC).", "phonopy, phonon dispersion from given force constants (14 atoms): 2 s on 4 vCPUs (AMD EPYC).", "Together these used 2.4 vCPU-hours."]}}